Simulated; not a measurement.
{"formula": "Ca3In2Sb4", "space_group": "Pnnm", "property": "effective masses", "method": {"name": "r²SCAN+rVV10 without spin–orbit coupling or phonons, as the bare bands' conductivity masses, averaged over each edge's carriers at 300 K", "program": "The DFT code and BoltzTraP2 26.3.1"}, "notes": ["A carrier's mass is the harmonic mean over directions.", "The distance to the next band is the least at one k-point, among the states within 0.1 eV of the edge.", "Spin–orbit coupling on its heavy atoms can change the masses markedly.", "Coordinates of k are in the reciprocal axes of the conventional cell.", "The remaining notes are on the crystal's structure and ground state.", "The ground state's two gaps alone don't show whether spin–orbit coupling has inverted the bands.", "With spin–orbit coupling a gap in r²SCAN+rVV10 is usually too narrow, unless the bands are inverted, so it needn't be nearer the real one than the gap without."], "caution": "Some of these results are doubtful; see the notes after them.", "structure": {"cell": {"a": 6.951, "b": 17.062, "c": 4.649}, "sites": [["Ca", "2a", 0, 0, 0], ["Ca", "4g", 0.2825, 0.1939, 0], ["In", "4g", 0.1443, 0.41, 0], ["Sb", "4g", 0.2207, 0.8251, 0], ["Sb", "4g", 0.2601, 0.5711, 0]], "relaxed_in": "r²SCAN+rVV10", "starting_structure": "a calculated one from the Alexandria database"}, "values": {"electron_mass_mₑ": 0.3, "electron_masses_by_direction_mₑ": {"along c": 0.16, "along b": 0.43, "along a": 0.67}, "electron_density_of_states_mass_mₑ": 0.65, "effective_density_of_conduction_states_at_300_K_per_cm3": 1.3e+19, "conduction_bottom_at": "near k = (0.4, 0, 0)", "distance_to_the_next_conduction_band_eV": 0.02, "hole_mass_mₑ": 0.21, "hole_masses_by_direction_mₑ": {"along a": 0.11, "along b": 0.35, "along c": 0.51}, "hole_density_of_states_mass_mₑ": 0.24, "effective_density_of_valence_states_at_300_K_per_cm3": 3e+18, "valence_top_at": "Γ", "distance_to_the_next_valence_band_eV": 0.05}, "ground_state": {"method": "r²SCAN+rVV10", "program": "dft", "energy_above_hull_meV_per_atom": 4, "magnetic_order": "none"}, "notes_on_the_results": {"notes": ["Spin–orbit coupling may invert these bands, which would make these masses false.", "The remaining notes are on the crystal's structure and ground state.", "In r²SCAN+rVV10, a gap as narrow as this crystal's is often half the real one, or less."], "on_the_method": {"known_error": "Spin–orbit coupling takes much of this crystal's gap, so these masses can be far off, which our tests don't cover."}}, "run_times": {"this_property": ["r²SCAN+rVV10 single point with band energies, 6 runs (18 atoms, 48 k-points): from 11 s (bands at 27 k-points) to 47 s (bands at 93 k-points) on 16 vCPUs, summing to 2.9 min.", "r²SCAN+rVV10 single point with band energies (18 atoms, 48 k-points, bands at 1 k-point): 28 s on 4 vCPUs (Intel Xeon).", "BoltzTraP2, band interpolation and Boltzmann transport (18 atoms, 7 bands, 538 irreducible k-points): 8 s on 4 vCPUs (Intel Xeon).", "Together these used 48 vCPU-minutes."]}}